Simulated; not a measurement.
{"formula": "NaScP2O7", "space_group": "P2_1/c", "property": "refractive index and optical absorption", "method": {"name": "r²SCAN by independent particles, moved to HSE06's gap, without excitons, local fields, phonons or spin–orbit coupling", "program": "dft", "known_error": "In our tests on 54 crystals with direct gaps over 1.2 eV, it missed the refractive index measured below the gap by 3% on average, while Abbe numbers were about a quarter too high, and absorption near the edge was often only half the measured."}, "notes": ["The onsets share the error of HSE06's gap. In our tests on 19 crystals other than halides to which it gave over 6 eV, HSE06 missed the measured gap, mostly an edge of absorption, by 0.65 eV on average, and was usually too narrow.", "The remaining notes are on the crystal's structure and ground state.", "The gap in r²SCAN is typically 20 to 30% too narrow, by our tests."], "values": {"refractive_index_at_long_wavelengths": 1.6, "electronic_permittivity": 2.56, "refractive_index_at_589_nm": 1.61, "refractive_index_at_589_nm_by_polarisation": {"along c": 1.61, "along b": 1.62, "perpendicular to the bc plane": 1.62}, "birefringence_at_long_wavelengths": 0.013, "birefringence_at_589_nm": 0.014, "abbe_number": 65, "onset_of_direct_absorption_at_1_per_μm_eV": 7.22, "onset_above_band_gap_eV": 0.09, "onset_of_direct_absorption_at_10_per_μm_eV": 7.36, "direct_absorption_at_589_nm_per_μm": 0, "efficiency_of_an_ideal_solar_cell_0.5_μm_thick_by_direct_absorption_percent": 0.0}, "structure": {"cell": {"a": 8.863, "b": 5.292, "c": 13.38, "beta": 115.68}, "sites": [["Na", "4e", 0.0472, 0.23, 0.1912], ["Sc", "4e", 0.239, 0.2382, 0.9723], ["P", "4e", 0.1804, 0.7225, 0.1166], ["P", "4e", 0.3318, 0.7454, 0.3525], ["O", "4e", 0.0244, 0.7239, 0.6342], ["O", "4e", 0.1879, 0.0546, 0.5885], ["O", "4e", 0.2008, 0.5996, 0.5355], ["O", "4e", 0.2258, 0.5399, 0.865], ["O", "4e", 0.2459, 0.0079, 0.8456], ["O", "4e", 0.3354, 0.7178, 0.7341], ["O", "4e", 0.4885, 0.2448, 0.5633]], "relaxed_in": "r²SCAN", "starting_structure": "a measured one from the Crystallography Open Database"}, "ground_state": {"method": "r²SCAN", "program": "dft", "energy_above_hull_meV_per_atom": 0, "magnetic_order": "none"}, "notes_on_the_results": {"notes": ["Every transition is moved up by 1.49 eV, which makes the least direct gap 7.14 eV, as in HSE06. That is also its band gap.", "The transition across r²SCAN's least direct gap, at Γ, is forbidden or nearly so: its Kane energy 2|p|²/m is under 0.01 eV. The first transition at that point whose mean Kane energy is 1 eV or more lies 0.34 eV higher.", "Some polarisation reaches 1 per μm at 7.20 eV, and at 7.32 eV all of them do, a spread of 0.12 eV. The first polarisation lies along b and the last nearly perpendicular to the ab plane, 90° apart.", "Up to 14 eV, the mean ε₂, smoothed by 0.1 eV, has peaks of 2.2 at 7.7 eV, 2.1 at 10.9 eV and 2.7 at 12.1 eV."]}, "run_times": {"this_property": ["HSE06 single point with band energies (44 atoms, 12 k-points, bands at 7 k-points): 45 s on 16 vCPUs (AMD EPYC).", "r²SCAN single point with independent-particle optics (44 atoms, 36 k-points, 18-point k-mesh for the optics, 297 bands, k·p interpolation between the k-points): 50 s on 16 vCPUs (AMD EPYC).", "r²SCAN single point with independent-particle optics (44 atoms, 36 k-points, 1 k-point for the optics, 107 empty bands): 16 s on 16 vCPUs (AMD EPYC).", "Together these used 30 vCPU-minutes."]}}